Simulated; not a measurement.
{"formula": "LiEuO2", "space_group": "Pnma", "property": "Mössbauer parameters", "of": {"nucleus": "151Eu"}, "method": {"name": "r²SCAN", "program": "dft", "known_error": "In our tests its isomer shifts missed 26 measured ones by 1.3 mm/s on average, of a range of 14."}, "notes": ["The parameters are for atoms at rest. Velocities are for the γ ray of 21.54 keV. The coupling is eQVzz, for the ground level's tabulated quadrupole moment Q of +903 mb (Stone, IAEA, INDC(NDS)-0833, 2021).", "The isomer shift is against EuF₃, from the density at the nucleus by a straight line that is fitted to the measured shifts of 26 sites. It spreads the shifts of Eu(II) about half as widely again as they are measured. For Eu(III) it has held only in oxides and a fluoride. Beside Cl and Br, r²SCAN left that ion partly divalent, and its shift 4 mm/s too low. We haven't compared this nucleus's calculated couplings with measured ones.", "Spin–orbit coupling is left out, which can move the gradients at and beside Eu. In our tests it moved some heavy elements' by next to nothing, and Bi's in Bi₂Se₃ by over half.", "The gradients are those of the magnetic state, whose order, uneven filling of the orbitals or slight distortion can give a site a gradient or an asymmetry that the structure's symmetry forbids.", "The line was fitted to shifts from −13.6 to +0.8 mm/s, so one outside that range may be further off.", "The remaining notes are on the crystal's structure and ground state.", "A real form can lie above another if it is made at high pressure or temperature. DFT can also misrank two forms, as r²SCAN puts rutile above anatase, and hcp Co above bcc.", "r²SCAN puts Eu's filled 4f levels too high, which narrows the gap of a compound of divalent Eu or closes it, and its volume can be 5% too small. It also binds trivalent Eu too weakly, by about 0.6 eV for each Eu atom beyond its usual error, in our test against measurement.", "Beside the open 4f shell of trivalent Ce, Eu or Yb, the gap in r²SCAN usually opens at the 4f levels, and was 4 to 8 times too narrow in our tests on five oxides.", "r²SCAN can choose the wrong magnetic order, or give one to a crystal that really has none."], "caution": "The crystal's structure or ground state is in some doubt; see the notes after the results.", "structure": {"cell": {"a": 11.36, "b": 3.462, "c": 5.342}, "sites": [["Li", "4c", 0.0643, 0.25, 0.097], ["Eu", "4c", 0.3598, 0.25, 0.0466], ["O", "4c", 0.0289, 0.25, 0.7479], ["O", "4c", 0.1996, 0.25, 0.3045]], "relaxed_in": "r²SCAN", "starting_structure": "a calculated one from the Materials Project"}, "values": {"sites": {"Eu": {"isomer_shift_mm_per_s": 2.0, "quadrupole_coupling_mm_per_s": null}}}, "ground_state": {"method": "r²SCAN", "program": "dft", "energy_above_hull_meV_per_atom": 15, "magnetic_order": "ferromagnetic"}, "notes_on_the_results": {"notes": ["At Eu the calculation gives a quadrupole coupling eQVzz of +11.46 mm/s, from Vzz = +9.12 at 51° to its shortest bond (to O) and η = 0.25, with Vzz in 10²¹ V/m².", "No quadrupole coupling is given as a value, since the f shell isn't half full, and this calculation can't be relied on for which of its orbitals are filled.", "No hyperfine field is given, since in our tests at Eu and Gd its contact part was 3 to 8 times the whole measured field.", "The remaining notes are on the crystal's structure and ground state.", "Another structure of this formula, one built by analogy in space group P2_1/c, lies 8 meV per atom below the crystal.", "Its Eu has a moment of about 6 μB, which marks it as trivalent, or nearly so. The real trivalent ion has no moment in its ground state, since its orbital moment, which is left out here, cancels its spin. r²SCAN also puts its one empty majority-spin 4f level at or just above the Fermi level, which closes any real gap or makes it far too narrow."]}, "run_times": {"this_property": ["r²SCAN single point with electric field gradients (16 atoms, 192 k-points, spin-polarised): 46 s on 16 vCPUs (AMD EPYC)."]}}